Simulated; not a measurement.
{"material": "amorphous Ge₃₉Ga₂₁Se₄₀", "family": "selector and phase-change alloys", "design": {"base": "Se", "second": "Ge", "second_percent": 39, "third": "Ga", "third_percent": 21, "fourth": null, "fourth_percent": 0}, "nominal_atomic_percent": {"Ga": 21.0, "Ge": 39.0, "Se": 40.0}, "method": "One cell of this glass, which learned potentials quenched from the melt and DFT then relaxed. One cell's values scatter about the glass's. The melts were cooled under a load, which was chosen to bring six trial glasses near their measured densities. So fast a quench leaves more disorder than a real glass has, and the composition may really crystallise or unmix. VASP then calculated the cells in r²SCAN+rVV10 at one k-point, without spin. A cell counts as relaxed if no force is over 0.15 eV/Å. A learned potential proposes how the ions follow a strain or a field, and directions in which it slides are pinned. That can leave one cell's modulus a fifth too high. The moduli are Voigt's averages, an upper bound. Neighbours are counted within 0.4 Å of the sum of their covalent radii but not across four-membered rings, and their means are over the atoms. The mean bond length averages each kind of bond's median. The formation energy is from the elements' crystals and molecules, whose runs had their own cutoff and k-meshes, with no correction. The electrons' responses are plain r²SCAN's. The spectrum is of independent electrons on a finer mesh, with the empty bands raised by HSE06's shift. Tauc's line is fitted where α is 100,000 to 400,000 per cm. The index is at 1550 nm, from that spectrum alone. The index leaves out the defects' absorption, below the Tauc gap or under 0.25 eV in r²SCAN. A nearly gapless cell's index can be a fifth from the others'.", "check_against_measurements": {"summary": "Against measurements on chalcogenide films and glasses, this method's mean error, and its root-mean-square error in a change, were: density 3% low and 4% (32 cases, and 1 with no value); Young's modulus 14% low and 20% (32 cases); index 7% high and 11% (18 cases); dielectric constant κ 4% high and 24% (8 cases, and 2 with no value); Tauc gap 22% low and 29% (27 cases). Over amorphous materials of all sorts, they were 1% high and 2% for 50 bond lengths, and 1% high and 13% for 53 coordination numbers. Between like materials the Tauc gap did no better than predicting no change. There were too few cases to judge dielectric constant κ. No formation energy or thermal conductivity was compared.", "properties": {"density": {"bar": "met", "least_change_taken_as_resolved": "10%"}, "Young's modulus": {"bar": "missed, with an error in a change of 20%, against a bar of 13% and 44% for predicting no change", "least_change_taken_as_resolved": "22%"}, "refractive index": {"bar": "missed, with an error in a change of 11%, against a bar of 3.5% and 22% for predicting no change", "least_change_taken_as_resolved": "13%"}, "mean bond length": {"bar": "missed, with an error in a change of 2.7% among films, against a bar of 2% and 22% for predicting no change", "least_change_taken_as_resolved": "4%"}, "mean coordination number": {"bar": "missed, with an error in a change of 13% (15% among films), against a bar of 10% and 69% for predicting no change", "least_change_taken_as_resolved": "17%"}}, "failed": {"Tauc gap, between like materials": "an error in a change of 29%, against a bar of 9% and 24% for predicting no change"}}, "atoms_in_the_cell": {"Ga": 22, "Ge": 40, "Se": 41}, "density_g_per_cm3": 4.931, "youngs_modulus_gpa": 48.326, "mean_coordination": 3.456, "mean_bond_length_angstrom": 2.478, "formation_energy_ev_per_atom": -0.224, "static_dielectric_constant": 16.898, "refractive_index": 3.605, "tauc_gap_ev": 0.931, "bulk_modulus_gpa": 33.647, "shear_modulus_gpa": 19.168, "electronic_dielectric_constant": 11.325, "hse06_gap_between_levels_at_gamma_ev": 1.006, "failures": [], "structure_from_the_learned_potential": {"cubic_cell_side_angstrom": 13.746, "positions_angstrom": {"Ga": [[7.876, 0.141, 11.92], [10.475, 1.41, 6.542], [9.625, 2.549, 1.016], [7.679, 12.917, 8.357], [1.712, 12.651, 9.578], [6.57, 6.309, 7.296], [10.05, 5.937, 5.614], [9.744, 4.741, 9.024], [11.368, 12.286, 13.612], [12.629, 10.532, 2.395], [1.127, 4.29, 5.231], [6.438, 0.579, 1.632], [7.656, 7.45, 2.508], [11.462, 4.993, 2.817], [8.47, 2.245, 5.353], [1.552, 1.811, 13.344], [0.338, 5.507, 0.371], [11.94, 13.379, 3.545], [5.749, 11.127, 10.61], [4.003, 13.321, 12.789], [8.946, 11.422, 2.365], [5.602, 9.794, 6.961]], "Ge": [[13.272, 3.229, 13.744], [2.858, 7.607, 5.982], [6.109, 6.165, 13.353], [4.119, 8.773, 2.118], [8.347, 4.088, 10.945], [10.269, 6.685, 13.148], [3.938, 7.337, 0.132], [2.161, 6.87, 8.232], [10.607, 7.047, 9.198], [5.835, 10.505, 2.626], [0.099, 2.627, 9.388], [13.173, 9.811, 11.4], [0.603, 13.708, 6.39], [5.26, 9.147, 9.297], [3.88, 11.323, 6.247], [12.058, 7.505, 11.33], [1.006, 10.298, 9.604], [5.429, 7.155, 3.393], [4.834, 12.167, 4.174], [3.482, 13.074, 7.9], [2.743, 5.375, 1.044], [10.705, 1.067, 9.983], [5.328, 7.671, 5.738], [7.058, 12.847, 5.072], [4.283, 0.298, 2.713], [2.256, 10.375, 2.735], [1.598, 3.273, 7.448], [0.261, 11.226, 5.893], [2.876, 8.655, 9.758], [3.362, 1.903, 4.274], [2.755, 1.264, 6.576], [13.042, 7.878, 6.328], [6.137, 5.196, 11.09], [9.741, 4.219, 12.95], [8.206, 1.81, 2.865], [2.341, 8.128, 12.124], [2.227, 9.915, 5.176], [6.621, 7.106, 9.614], [4.31, 3.464, 10.671], [4.622, 4.982, 2.691]], "Se": [[13.531, 0.185, 8.682], [9.535, 13.478, 3.59], [13.051, 10.18, 7.834], [11.79, 3.551, 11.871], [1.373, 2.764, 3.344], [8.11, 11.79, 10.794], [10.141, 13.234, 8.032], [8.732, 8.116, 10.287], [3.311, 4.693, 8.522], [10.476, 7.984, 6.813], [1.95, 6.279, 4.237], [12.087, 6.68, 1.246], [2.374, 0.578, 11.277], [8.38, 4.589, 6.855], [11.973, 11.882, 11.391], [11.859, 11.16, 4.673], [1.099, 9.94, 13.083], [5.398, 13.282, 9.355], [5.931, 1.144, 12.997], [8.218, 1.783, 10.13], [2.591, 13.696, 1.005], [11.424, 2.984, 8.336], [6.74, 1.006, 6.574], [3.13, 3.688, 12.956], [7.7, 11.073, 6.753], [7.041, 11.928, 1.004], [10.585, 10.255, 1.017], [12.612, 1.227, 5.231], [9.123, 5.619, 3.383], [7.963, 9.643, 3.701], [4.971, 3.627, 4.619], [4.478, 11.057, 12.603], [0.604, 6.367, 11.796], [6.427, 4.339, 1.155], [11.91, 2.698, 1.959], [13.586, 6.358, 8.217], [13.151, 12.827, 1.508], [0.362, 8.789, 2.65], [12.225, 4.923, 5.084], [7.939, 7.778, 0.12], [9.746, 0.357, 13.481]]}}, "structure_relaxed_by_dft": {"cubic_cell_side_angstrom": 13.725, "positions_angstrom": {"Ga": [[7.883, 0.113, 11.988], [10.42, 1.375, 6.571], [9.57, 2.616, 0.974], [7.455, 13.214, 7.917], [1.71, 12.668, 9.65], [7.376, 6.72, 7.135], [9.966, 5.869, 5.51], [9.861, 4.857, 8.939], [11.358, 12.261, 13.66], [12.429, 10.413, 2.544], [1.031, 4.269, 5.365], [6.292, 0.594, 1.733], [7.674, 7.471, 2.423], [11.44, 5.013, 2.747], [8.461, 2.197, 5.335], [1.559, 1.802, 13.342], [0.346, 5.504, 0.317], [11.846, 13.311, 3.614], [5.921, 11.145, 10.63], [4.023, 13.393, 12.71], [8.815, 11.414, 2.288], [5.518, 9.81, 6.862]], "Ge": [[13.262, 3.217, 13.701], [3.365, 7.19, 6.145], [6.134, 6.263, 13.243], [3.971, 8.727, 2.187], [8.408, 4.157, 10.838], [10.235, 6.792, 12.846], [3.971, 7.349, 0.14], [2.457, 6.737, 8.34], [10.707, 7.214, 8.905], [5.648, 10.491, 2.686], [0.051, 2.539, 9.464], [13.215, 9.724, 11.416], [0.519, 0.018, 6.403], [5.382, 9.225, 9.256], [3.527, 11.095, 6.337], [12.217, 7.384, 11.109], [1.078, 10.289, 9.6], [5.468, 7.148, 3.337], [4.48, 12.053, 4.282], [3.472, 12.987, 7.923], [2.755, 5.388, 1.049], [10.634, 1.07, 10.06], [5.689, 7.632, 5.683], [6.761, 12.906, 4.787], [4.107, 0.228, 2.761], [2.073, 10.124, 3.297], [1.589, 3.206, 7.559], [0.386, 11.327, 5.624], [3.02, 8.677, 9.763], [3.273, 1.906, 4.308], [2.71, 1.237, 6.63], [13.412, 8.237, 6.288], [6.196, 5.297, 10.975], [9.717, 4.312, 12.888], [8.176, 1.808, 2.829], [2.427, 8.089, 12.095], [2.066, 9.169, 5.643], [6.785, 7.19, 9.489], [4.466, 3.38, 10.794], [4.647, 4.971, 2.639]], "Se": [[13.435, 0.145, 8.71], [9.476, 13.47, 3.455], [13.157, 10.38, 7.796], [11.775, 3.509, 11.837], [1.272, 2.77, 3.403], [8.201, 11.691, 11.09], [9.923, 13.231, 8.062], [8.897, 7.987, 10.432], [3.413, 4.48, 8.695], [9.573, 7.939, 6.634], [2.088, 6.138, 4.399], [12.047, 6.645, 1.133], [2.364, 0.754, 11.223], [8.443, 4.436, 6.834], [12.117, 11.871, 11.467], [11.65, 11.167, 4.766], [1.106, 9.749, 13.174], [5.459, 13.298, 9.345], [5.946, 1.187, 13.026], [8.179, 1.81, 10.166], [2.528, 13.614, 0.927], [11.406, 2.937, 8.349], [6.506, 1.169, 6.373], [3.24, 3.612, 13.077], [7.519, 11.221, 6.55], [6.83, 11.935, 1.041], [10.472, 10.227, 0.978], [12.504, 1.285, 5.217], [9.072, 5.534, 3.269], [7.867, 9.663, 3.667], [5.007, 3.563, 4.513], [4.313, 11.108, 12.381], [0.771, 6.25, 11.735], [6.438, 4.421, 1.034], [11.862, 2.709, 1.922], [0.128, 6.526, 8.096], [13.109, 12.682, 1.638], [0.183, 8.637, 2.767], [12.153, 4.915, 5.038], [7.913, 7.899, 0.063], [9.87, 0.477, 13.378]]}}, "run_times": ["melt and quench on a learned NEP in LAMMPS, and an anneal on PET-MAD-S 1.6, 6 runs (97 to 103 atoms): 944 to 1,735 s each on 4 vCPUs (AMD EPYC).", "r²SCAN+rVV10 relaxation in VASP, 6 runs (97 to 103 atoms): 313 to 1,124 s each on 16 vCPUs (AMD EPYC, Intel Xeon).", "r²SCAN response to a field in VASP, 4 runs (97 to 103 atoms): 1,464 to 2,735 s each on 16 vCPUs (AMD EPYC, Intel Xeon).", "r²SCAN+rVV10 force constants in VASP, 4 runs (97 to 103 atoms): 443 to 737 s each on 16 vCPUs (AMD EPYC).", "r²SCAN+rVV10 elastic constants in VASP, 6 runs (97 to 103 atoms): 558 to 1,604 s each on 16 vCPUs (AMD EPYC, Intel Xeon).", "HSE06 levels in VASP, 4 runs (97 to 103 atoms): 176 to 242 s each on 16 vCPUs (AMD EPYC).", "r²SCAN optical spectrum in VASP, 4 runs (97 to 103 atoms): 424 to 685 s each on 16 vCPUs (AMD EPYC)."]}